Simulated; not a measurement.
{"formula": "Au", "space_group": "I4/mmm", "property": "Bader charges", "method": {"name": "r²SCAN, with Bader's analysis of the density", "program": "our DFT code", "known_error": "In our tests on over 100 crystals, our DFT code's and VASP's mean charges of an element differed by 0.01 e in the median, and by about 0.3 e at most, in perchlorates, where our DFT code's match a calculation with all the electrons."}, "notes": ["A Bader charge is not an oxidation state: in a salt it's usually smaller, and in an alloy it also counts how the atoms share the space.", "Our own script averages the atoms' charges, and gives any maximum of the density on a bond between two like atoms of a non-metal or metalloid to those atoms.", "Electrons between the atoms, as in an electride, count as an atom's unless the density has a maximum there.", "The values leave out spin–orbit coupling."], "caution": "The crystal's structure or ground state is in some doubt; see the notes after the results.", "values": {"mean_charges_e": {"Au": 0.0}, "mean_basin_volumes_Å3": {"Au": 17.7}}, "structure": {"cell": {"a": 3.505, "c": 2.885}, "sites": [["Au", "2a", 0, 0, 0]], "relaxed_in": "r²SCAN", "starting_structure": "a calculated one from the Open Quantum Materials Database"}, "ground_state": {"method": "r²SCAN", "program": "our DFT code", "energy_above_hull_meV_per_atom": 9, "magnetic_order": "none"}, "notes_on_the_results": {"notes": ["The remaining notes are on the crystal's structure and ground state.", "Another structure of this formula, one from the Materials Project in space group Fm-3m, lies 9 meV per atom below the crystal."]}, "run_times": {"this_property": ["Our DFT code, r²SCAN single point with Bader charges (1 atom, 23×23×23 k-mesh): 6 s on 4 vCPUs (AMD EPYC)."]}}